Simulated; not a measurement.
{"formula": "Cu2FeGeS4", "space_group": "Pmn2_1", "property": "spontaneous polarisation and its reversal", "method": {"name": "r²SCAN, with a search for a non-polar structure from which the Berry phase could be followed, at 0 K", "program": "The DFT code, with our own scripts for that search", "known_error": "The error of these figures isn't known, since our tests against measurement counted no such run."}, "notes": ["Of six far references that were found, DFT was given only the two that a learned potential, PET-OMat, chose after relaxing each itself. No value here is the potential's.", "References were sought only in the cell of the crystal's magnetic order. An antipolar order that needs a larger cell wasn't tried, and could lie far lower, even below the crystal.", "The remaining notes are on the crystal's structure and ground state.", "r²SCAN can choose the wrong magnetic order, or give one to a crystal that really has none."], "caution": "Some of these results are doubtful; see the notes after them.", "values": {"spontaneous_polarisation_μC_per_cm2": null, "switching_barrier_upper_bound_meV_per_atom": null, "polar_well_depth_upper_bound_meV_per_atom": null, "ideal_switching_field_upper_bound_MV_per_cm": null}, "structure": {"cell": {"a": 7.473, "b": 6.416, "c": 6.164}, "sites": [["Cu", "4b", 0.2492, 0.1719, 0], ["Fe", "2a", 0, 0.3385, 0.4906], ["Ge", "2a", 0, 0.6688, 0.993], ["S", "2a", 0, 0.3386, 0.8689], ["S", "2a", 0, 0.6736, 0.3602], ["S", "4b", 0.2541, 0.1636, 0.37]], "relaxed_in": "r²SCAN", "starting_structure": "a calculated one from the Open Quantum Materials Database"}, "ground_state": {"method": "r²SCAN", "program": "dft", "energy_above_hull_meV_per_atom": 9, "magnetic_order": "antiferromagnetic"}, "notes_on_the_results": {"notes": ["No polarisation or barrier is given. The reference is a non-polar structure halfway to the reversed crystal, but it came out with no gap, or one under 0.15 eV, which in a magnet may be a failing of the calculation. Each atom is taken straight to a nearby place of its kind in the reversed copy, so routes on which a group turns far, and most on which layers slide, aren't tried.", "Relaxed with its symmetry held, the reference has space group P2/c, and came out 213 meV per atom above the crystal.", "With its own axes and origin, it has a = 5.613 Å, b = 6.837 Å, c = 9.25 Å and beta = 124.3°, with Cu at 4g (0.1528, 0.1815, 0.0106), Fe at 2e (0, 0.3377, 0.25), Ge at 2f (0.5, 0.6791, 0.25), S at 2e (0, 0.6724, 0.25), S at 2f (0.5, 0.3433, 0.25) and S at 4g (0.2558, 0.144, 0.4905).", "This reference did relax, but we give no depth for the polar well where a calculation on its route failed or is in doubt.", "The search went on to far references, which take a large shear, or a shift of over 1.2 Å for some atom or 0.56 Å as a root mean square. Their paths' values are printed only for comparison, since a real crystal may well not switch by so long a route.", "A far one, in space group P2/c, lies 234 meV per atom above the crystal. Its unrelaxed path's barrier is 345 meV per atom, and it carries 33.8 μC/cm².", "A far one, in space group P2/c, lies 195 meV per atom above the crystal. It gives no polarisation, since it came out with no gap, or one under 0.15 eV, which in a magnet may be a failing of the calculation.", "The remaining notes are on the crystal's structure and ground state.", "The crystal lies 9 meV per atom above another structure of this formula, a measured one (COD 9012061) in space group I-42m.", "Without a U, the gap in r²SCAN of a compound with moments on an open d shell can be several times too narrow."]}, "run_times": {"this_property": ["r²SCAN relaxation, unconverged (32 atoms, 32 k-points, spin-polarised, 30 steps): 3.5 min on 16 vCPUs (Intel Xeon).", "r²SCAN relaxation, 5 runs (32 atoms, spin-polarised): from 31 s (36 k-points, 2 steps) to 3.5 min (36 k-points, 10 steps) on 16 vCPUs (Intel Xeon), summing to 11 min.", "r²SCAN single point, 4 runs (32 atoms, spin-polarised): from 44 s (75 k-points) to 3.8 min (160 k-points) on 16 vCPUs (Intel Xeon), summing to 6.5 min.", "r²SCAN single point with band energies, 6 runs (32 atoms, spin-polarised): from 46 s (75 k-points, bands at 43 k-points) to 3.3 min (160 k-points, bands at 145 k-points) on 16 vCPUs (Intel Xeon), summing to 12 min.", "The learned potential PET-OMat, screening of polarisation-switching paths (32 atoms, 6 paths): 49 s on 4 vCPUs (AMD EPYC).", "r²SCAN single point with Berry-phase polarisation, 11 runs (32 atoms, 3×3×3 k-mesh, spin-polarised): 22 to 54 s each on 16 vCPUs (Intel Xeon), summing to 6.5 min.", "Together these used 11 vCPU-hours."]}}